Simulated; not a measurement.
{"formula": "SiC", "space_group": "R3m", "property": "point defect", "of": {"defect": "Al on Si's site", "site": ["Si", "3a", 0, 0, 0.4445]}, "method": {"name": "HSE06 supercell at one k-point, with the atoms held where r²SCAN left them after a search in PBEsol, and corrected for its size", "program": "VASP 6.6.1, with our DFT code for the band gap and the permittivities, and pydefect 0.10.1 for the correction", "known_error": "Only two deep acceptors' levels were checked, which were 0.06 and 0.13 eV deeper than measured; it binds localised holes less deeply than our study in r²SCAN, by up to 2 eV in the widest gaps."}, "notes": ["Charges from +1 to −1 were calculated, in a supercell of 162 atoms whose images lie 9.2 Å apart. There, at one mean-value k-point, away from Γ, VASP relaxed ten defect structures with PBEsol, and then, with r²SCAN, the best at each charge that the defect held. A relaxation stops, often at its first step in the second functional, once it is predicted to gain under 4 meV more in the first or 8 meV in the second, and that gain is counted. One that runs out of steps may have up to 50 meV left. The size correction (after Kumagai and Oba) uses a static permittivity of 9.8 to 10.3 by axis. Of three sites it is on the one that is lowest at a charge of −1, by 0.05 and 0.06 eV in PBEsol. Its other charges were started only there, and on another site its levels may differ. Of the nine sites that Si has, only three were calculated.", "Only the nearest neighbours are listed, so longer bonds may be left out.", "The remaining notes are on the crystal's structure and ground state.", "The gap in r²SCAN is typically 20 to 30% too narrow, by our tests."], "caution": "Some of these results are doubtful; see the notes after them.", "structure": {"cell": {"a": 3.078, "c": 68.004}, "sites": [["Si", "3a", 0, 0, 0], ["Si", "3a", 0, 0, 0.0741], ["Si", "3a", 0, 0, 0.1482], ["Si", "3a", 0, 0, 0.2223], ["Si", "3a", 0, 0, 0.2963], ["Si", "3a", 0, 0, 0.4445], ["Si", "3a", 0, 0, 0.5926], ["Si", "3a", 0, 0, 0.7037], ["Si", "3a", 0, 0, 0.8519], ["C", "3a", 0, 0, 0.0278], ["C", "3a", 0, 0, 0.1019], ["C", "3a", 0, 0, 0.1759], ["C", "3a", 0, 0, 0.25], ["C", "3a", 0, 0, 0.3241], ["C", "3a", 0, 0, 0.4723], ["C", "3a", 0, 0, 0.6205], ["C", "3a", 0, 0, 0.7316], ["C", "3a", 0, 0, 0.8797]], "relaxed_in": "r²SCAN", "starting_structure": "a measured one from the Crystallography Open Database"}, "values": {"host_band_gap_eV": 2.92, "stable_charges": [0, -1], "further_charges_may_be_stable": true, "transition_levels": [{"charges": "0/-1", "above_valence_band_eV": 0.39, "below_conduction_band_eV": 2.53}]}, "measured": ["Measured on SiC (6H, P63mc): defect level above the valence band 249 meV (for Al, acceptor, cubic site c1).", "Measured on SiC (6H, P63mc): defect level above the valence band 239 meV (for Al, acceptor).", "Measured on SiC (6H, P63mc): defect level above the valence band 0.257 eV (for Al, acceptor, optical ionisation energy).", "Measured on SiC (phase not stated): defect level above the valence band 0.26 eV (for Al, acceptor).", "Measured on SiC (phase not stated): defect level above the valence band 260 meV (for Al, acceptor).", "Measured on SiC (phase not stated): defect level above the valence band 0.27 eV (for Al, acceptor, thermal ionization energy, first of three centers)."], "ground_state": {"method": "r²SCAN", "program": "our DFT code", "energy_above_hull_meV_per_atom": 0, "magnetic_order": "none"}, "notes_on_the_results": {"notes": ["VASP then ran HSE06 on three of the defect's structures and on the perfect cell, with the atoms held. Those are the states that were stable in r²SCAN or might become so, and the hybrid hasn't tested any other charge. The valence-band top is the perfect cell's highest level, moved by r²SCAN's step from its k-point to the true top, and the gap of 2.9 eV is HSE06's by our DFT code.", "As the Fermi level rises through the gap, the defect's charge goes from 0 to −1. (0/−1) lies 0.39 eV above the valence-band top and 2.53 eV below the conduction-band bottom. No positive state was found to be stable in the gap (but no starting structure put a second hole into the first one's distortion).", "Counting from the valence-band top, the study from r²SCAN's energies, in the same gap, has (0/−1) at 0.53 eV. That study's energy at a charge of 0 isn't plain r²SCAN's, whose self-interaction tends to spread a carrier. The trapped hole's energy is taken from its orbital, as calculated in the same structure without that carrier.", "At a charge of −1, it has 4 C at 1.97 Å, where Si had 4 C at 1.89 Å. At a charge of 0, with one unpaired electron and 42% of the atoms' spin on three C, it has 4 C at 1.97 to 2.00 Å, where Si had 4 C at 1.89 Å.", "With self-interaction taken out, the study in r²SCAN traps a hole 0.53 eV from the valence-band top, at a charge of 0. Methods can differ by half an eV or more on such a carrier, even on one structure.", "HSE06 often makes so wide a gap too narrow, by a few tenths of an eV or, in the widest, by over 2 eV, so levels may lie further from one edge or both than is given, and one just inside the true gap may be missed."]}, "run_times": {"this_property": ["Our DFT code, r²SCAN single point (18 atoms, 64 k-points): 4 s on 4 vCPUs (Intel Xeon 6975P-C).", "Our DFT code, HSE06 single point with band energies (18 atoms, 64 k-points, bands at 2 k-points): 58 s on 16 vCPUs (Intel Xeon).", "Our DFT code, r²SCAN single point with band energies (18 atoms, 100 k-points, bands at 4 k-points): 8 s on 4 vCPUs (AMD EPYC).", "Our DFT code, r²SCAN DFPT Γ-point phonons, permittivity and Born charges with their ground state (18 atoms, 64 k-points, further k-points of its own for the field's response): 91 s on 4 vCPUs (Intel Xeon 6975P-C).", "pydefect, finite-size charge corrections, 16 runs: 3 to 6 s each on 4 vCPUs (AMD EPYC), summing to 65 s.", "Its runs, timed or not, include those on the perfect crystal, and the semilocal search for the defect's structures."]}}